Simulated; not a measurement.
{"formula": "CrOCl", "space_group": "Pmmn", "property": "refractive index and optical absorption", "method": {"name": "r²SCAN+U+rVV10 by independent particles, moved to HSE06's gap, without excitons, local fields, phonons or spin–orbit coupling", "program": "dft", "known_error": "We have no test on magnets, and in our tests on 54 other crystals with direct gaps over 1.2 eV, it missed the refractive index measured below the gap by 3% on average."}, "notes": ["In a magnet one shift for all transitions is crude, and those within an ion's own shell, which colour many such crystals, are missing. Local fields would lower the index and the absorption most for light polarised perpendicular to its layers. In our tests on four layered semiconductors, that index less the one within the layers was 0.2 to 0.6 too high, so a large birefringence may be half the real one, and a small one many times too small or of the wrong sign.", "The onsets share the error of HSE06's gap. In our tests on 44 magnetic insulators of 3d metals, HSE06 missed the measured gap, mostly an edge of absorption, by 0.7 eV on average, and was usually too wide.", "Coordinates of k are in the reciprocal axes of the conventional cell.", "The remaining notes are on the crystal's structure and ground state.", "In our tests on oxides, the gap in r²SCAN with a U missed measured ones by 0.5 eV on average, and was about as often too wide as too narrow.", "r²SCAN+U+rVV10 can choose the wrong magnetic order, or give one to a crystal that really has none."], "caution": "The crystal's structure or ground state is in some doubt; see the notes after the results.", "structure": {"origin_choice": 2, "cell": {"a": 3.19, "b": 3.858, "c": 7.706}, "sites": [["Cr", "2a", 0.25, 0.25, 0.1091], ["O", "2b", 0.25, 0.75, 0.0538], ["Cl", "2b", 0.25, 0.75, 0.6713]], "relaxed_in": "r²SCAN+U+rVV10 (U = 1 eV on Cr)", "starting_structure": "a calculated one from the Materials Project"}, "values": {"refractive_index_at_long_wavelengths": 2.03, "electronic_permittivity": 4.13, "refractive_index_at_589_nm": 2.1, "refractive_index_at_589_nm_by_polarisation": {"along a": 2.16, "along b": 2.07, "along c": 2.05}, "birefringence_at_long_wavelengths": 0.099, "birefringence_at_589_nm": 0.106, "abbe_number": 22, "onset_of_direct_absorption_at_1_per_μm_eV": 3.53, "onset_above_band_gap_eV": 0.24, "onset_of_direct_absorption_at_10_per_μm_eV": 4.31, "direct_absorption_at_589_nm_per_μm": 0, "efficiency_of_an_ideal_solar_cell_0.5_μm_thick_by_direct_absorption_percent": 1.1}, "ground_state": {"method": "r²SCAN+U+rVV10", "program": "dft", "energy_above_hull_meV_per_atom": 24, "magnetic_order": "ferromagnetic", "kind_of_order_is_decided_in_this_method": false}, "notes_on_the_results": {"notes": ["Every transition is moved up by 1.46 eV, which makes the least direct gap 3.50 eV, as in HSE06. The band gap in HSE06 is 3.29 eV, and without phonons nothing is absorbed between the two.", "The transition across r²SCAN+U+rVV10's least direct gap, at the zone-boundary point k = (0, 0, 0.5), is weak: its Kane energy 2|p|²/m is 0.63 eV, as a mean over polarisations (0.00 along a, 1.9 along b and 0.00 along c). The first transition at that point whose mean Kane energy is 1 eV or more lies 1.22 eV higher.", "Some polarisation reaches 1 per μm at 3.50 eV, and at 4.41 eV all of them do, a spread of 0.91 eV. By axis, it is first reached at 4.27 eV along a, 3.50 eV along b and 4.41 eV along c.", "Up to 10 eV, the mean ε₂, smoothed, has peaks of 0.65 at 3.8 eV, 2.4 at 4.7 eV and 6.6 at 7.2 eV.", "The remaining notes are on the crystal's structure and ground state.", "The magnetic order is undecided, since the lowest states are too close to rank with confidence.", "The gap depends on the order: in r²SCAN+U+rVV10 and on the same k-points, another state, with opposed spins and no net moment, has a gap that is 0.10 eV wider."]}, "run_times": {"this_property": ["HSE06 single point with band energies (6 atoms, 64 k-points, bands at 2 k-points, spin-polarised): 17 s on 16 vCPUs (AMD EPYC).", "r²SCAN+U+rVV10 single point with independent-particle optics, 2 runs (6 atoms, 448 k-points, spin-polarised): 54 s (1 k-point for the optics, 20 empty bands) and 5.3 min (31 empty bands) on 4 vCPUs (AMD EPYC).", "Together these used 30 vCPU-minutes."]}}